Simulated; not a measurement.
{"formula": "La2InAl", "space_group": "Imm2", "property": "Bader charges", "method": {"name": "r²SCAN, with Bader's analysis of the density", "program": "our DFT code", "known_error": "In our tests on over 100 crystals, our DFT code's and VASP's mean charges of an element differed by 0.01 e in the median, and by about 0.3 e at most, in perchlorates, where our DFT code's match a calculation with all the electrons."}, "notes": ["A Bader charge is not an oxidation state: in a salt it's usually smaller, and in an alloy it also counts how the atoms share the space.", "Our own script averages the atoms' charges, and gives any maximum of the density on a bond between two like atoms of a non-metal or metalloid to those atoms.", "Electrons between the atoms, as in an electride, count as an atom's unless the density has a maximum there."], "structure": {"cell": {"a": 4.214, "b": 5.067, "c": 10.743}, "sites": [["La", "2a", 0, 0, 0], ["La", "2b", 0, 0.5, 0.222], ["In", "2a", 0, 0, 0.4451], ["Al", "2b", 0, 0.5, 0.7745]], "relaxed_in": "r²SCAN", "starting_structure": "a calculated one from the Alexandria database"}, "values": {"mean_charges_e": {"La": 1.04, "In": -1.34, "Al": -0.74}, "mean_basin_volumes_Å3": {"La": 26.6, "In": 33.5, "Al": 28.0}}, "ground_state": {"method": "r²SCAN", "program": "our DFT code", "energy_above_hull_meV_per_atom": 32, "magnetic_order": "none"}, "run_times": {"this_property": ["Our DFT code, r²SCAN single point with Bader charges (4 atoms, 2,000 k-points): 65 s on 4 vCPUs (Intel Xeon)."]}}